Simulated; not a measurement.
{"formula": "RbBO2", "space_group": "R-3c", "property": "relaxed structure and ground state", "method": {"name": "B3LYP", "program": "dft", "in_general": "The crystal is relaxed with density functional theory in a plane-wave PAW code, using B3LYP, a hybrid functional that was fitted to molecules, with a fifth of exact exchange, with spin. DFT starts from a learned potential's guess (PET-MAD or PET-OMat) where that lies near the starting structure, and from the starting structure too where the guess goes far. A few collinear magnetic orders are tried wherever a moment survives, and the relaxation keeps the starting symmetry unless such an order lowers it. All this is at 0 K, for perfectly ordered crystals, without zero-point energy, spin–orbit coupling, a Hubbard U or long-range dispersion forces. Here r²SCAN relaxes each crystal first and searches its magnetic orders. B3LYP then relaxes it again on a coarser k-mesh, and its energy is corrected to the usual mesh by the change that r²SCAN shows between the two. In HSE06, where we tested it, that leaves an error of about 2 meV per atom in an insulator, and up to 20 in a metal. Where both functionals give a crystal no moments and a gap of over 0.15 eV, and r²SCAN shows that the coarser mesh displaces its structure, that is corrected in the same way."}, "structure": {"cell": {"a": 13.269, "c": 8.076}, "sites": [["Rb", "18e", 0.4388, 0, 0.25], ["B", "18e", 0.1092, 0, 0.25], ["O", "18e", 0.2082, 0, 0.25], ["O", "18e", 0.896, 0, 0.25]], "relaxed_in": "B3LYP", "starting_structure": "a measured one from the Crystallography Open Database", "before_relaxation": {"space_group": "R-3c", "cell": {"a": 13.157, "c": 7.743}, "sites": [["Rb", "18e", 0.4382, 0, 0.25], ["B", "18e", 0.1092, 0, 0.25], ["O", "18e", 0.2091, 0, 0.25], ["O", "18e", 0.8954, 0, 0.25]]}}, "values": {"volume_Å3_per_atom": 17.1, "density_g_per_cm3": 3.11, "formation_energy_eV_per_atom": -2.483, "band_gap_eV": 5.74, "least_direct_gap_eV": 5.74, "magnetic_order": "none"}, "measured": ["Measured at an unlisted temperature: a = 13.157 Å and c = 7.743 Å (Schmid and Schnick, Acta Crystallographica C, 2004; COD 2014187). The relaxed volume is 6.1% larger. In the measured cell, the relaxed fractional coordinates put every atom within 0.02 Å of its measured place."], "notes_on_the_results": {"notes": ["Relaxed RbBO₂: space group R-3c, 24 atoms in the primitive cell, 17.10 Å³ per atom, 3.11 g/cm³", "Neighbours: Rb has 7 O at 2.95 to 3.10 Å. B has 3 O (1 at 1.31 and 2 at 1.42 Å). O1 has 1 B at 1.31 Å and 5 Rb (2 at 2.95, 1 at 3.06 and 2 at 3.10 Å). O2 has 2 B at 1.42 Å (125° apart) and 2 Rb at 2.96 Å. The shortest Rb–B distance is 3.29 Å and Rb–Rb 3.62 Å.", "Formation energy: −2.483 eV per atom, from bcc Rb (space group Im-3m), α-rhombohedral B (space group R-3m) and O₂ molecules.", "Magnetism: no moments.", "r²SCAN had relaxed the crystal to 16.12 Å³ per atom.", "Band gap (B3LYP): 5.74 eV, direct, at Γ. On this structure r²SCAN's gap is 4.34 eV, and direct."]}, "run_times": {"this_calculation": ["The learned potential PET-MAD, first guess at the structure, which DFT may not use (24 atoms): 9 s on 4 vCPUs (AMD EPYC).", "r²SCAN single point, 3 runs (24 atoms): from 6 s (2×2×2 k-mesh) to 16 s (3×3×3 k-mesh, spin-polarised) on 4 vCPUs, summing to 37 s.", "r²SCAN single point (24 atoms, 5×5×5 k-mesh): 5 s on 16 vCPUs (AMD EPYC).", "r²SCAN relaxation (24 atoms, 3×3×3 k-mesh, 5 steps): 7 s on 16 vCPUs (AMD EPYC).", "B3LYP relaxation (24 atoms, 2×2×2 k-mesh, 7 steps): 19 s on 16 vCPUs (AMD EPYC).", "r²SCAN single point with band energies (24 atoms, 3×3×3 k-mesh, bands at 37 k-points): 5 s on 16 vCPUs (AMD EPYC).", "r²SCAN single point with band energies (24 atoms, 3×3×3 k-mesh, bands at 3 k-points): 5 s on 4 vCPUs (AMD EPYC).", "B3LYP single point with band energies (24 atoms, 3×3×3 k-mesh, bands at 1 k-point): 22 s on 16 vCPUs (AMD EPYC).", "Together these used 19 vCPU-minutes."]}}